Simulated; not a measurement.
{"formula": "SrCd2Sb2", "space_group": "P-3m1", "property": "a U for most anions' p and metals' d shells, and the gap", "method": {"name": "ACBN0, starting from the crystal as relaxed in r²SCAN+rVV10", "program": "Octopus 16.4; Quantum ESPRESSO 7.5", "run_in": "PBEsol+U by ACBN0", "as_run": ["Octopus calculated a U, less its J, for each shell below, from its own orbitals and occupations by ACBN0, self-consistently in PBEsol, without spin or spin–orbit coupling and with no atom moved."], "by_quantity": ["band gap: PBEsol with ACBN0's U's; with no U on a p shell"], "in_general": "ACBN0 gives most anions' p shells and most metals' filled or filling d shells a U, from their Hartree–Fock energy, self-consistently in PBEsol without spin–orbit coupling. Its orbitals aren't orthogonalised, which can change gaps by 1 eV. A magnet starts from its ground state's order, and its orbitals' states aren't searched. On 67 crystals, four magnetic, our tests missed measured gaps by 0.5 eV on average, and by up to 2.4. Octopus calculates the U's and the bands, and Quantum ESPRESSO checks the gap with the same U's. Our own scripts read the gaps from them."}, "notes": ["Octopus calculated a U, less its J, for each shell below, from its own orbitals and occupations by ACBN0, self-consistently in PBEsol, without spin or spin–orbit coupling and with no atom moved.", "The band edges were sought on the k-mesh, and at the ground state's own edges and nearest valleys.", "No p shell gets a U in this crystal, so a gap between s and p bands stays about as narrow as in plain PBEsol."], "caution": "Some of these results are doubtful; see the notes after them.", "structure": {"cell": {"a": 4.723, "c": 7.816}, "sites": [["Sr", "1a", 0, 0, 0], ["Cd", "2d", "1/3", "2/3", 0.3691], ["Sb", "2d", "1/3", "2/3", 0.7496]], "relaxed_in": "r²SCAN+rVV10", "starting_structure": "a measured one from the Crystallography Open Database"}, "values": {"band_gap_by_ACBN0_in_eV": "0 (with no U on a p shell)", "mean_U_of_the_most_electronegative_anion's_p_shell_by_ACBN0_in_eV": null}, "notes_on_the_results": {"notes": ["Warning: the run was set up for an insulator, so the U's of this metallic state are not settled.", "Hubbard U: Cd 4d 14.94 and Sb 4d 18.27 eV. No other shell gets one. A state counts towards a U by its share on that shell, so the U is smaller, often by half, where the shell's band mixes with another.", "Band gap: those U's give none (Quantum ESPRESSO, which checks it, gives none)."], "on_the_method": {"caveats": ["Warning: the run was set up for an insulator, so the U's of this metallic state are not settled."]}}, "run_times": {"this_calculation": ["Octopus, PBEsol ACBN0 self-consistent DFT+U ground state with a second run without U (5 atoms, 32 k-points, 28×28×46 real-space grid): 11 min on 16 vCPUs (AMD EPYC)."]}}